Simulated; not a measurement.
{"formula": "Cs3RbRh2O6", "space_group": "C2/m", "property": "magnetic ground state among collinear orders", "method": {"name": "r²SCAN+rVV10", "program": "dft", "known_error": "On insulators without a U in our tests, it told rightly whether a magnet has a net moment or is an antiferromagnet in 124 of 135, missed measured ordered moments by 0.4 μB on average, and gave an order to 9 of 22 that really have none. Its competing phases and elements may have used any of our builds. Put on one zero, their energies agreed within 0.13 meV per atom in nine of ten, but about one magnetic run in fifty ended in another state."}, "notes": ["The moments are spins alone, and a site's is that within a sphere whose radius is about 0.4 of its atom's shortest bond. That holds only a third to three quarters of a 4d or 5d ion's spin.", "A label such as O2 counts that element's sites, in the structure's order.", "Without a U, the gap in r²SCAN+rVV10 of a compound with moments on an open d shell can be several times too narrow."], "caution": "Some of these results are doubtful; see the notes after them.", "structure": {"cell": {"a": 11.355, "b": 6.737, "c": 7.666, "beta": 102.69}, "sites": [["Cs", "2a", 0, 0, 0], ["Cs", "4i", 0.3322, 0, 0.7439], ["Rb", "2c", 0, 0, 0.5], ["Rh", "4i", 0.3326, 0, 0.2593], ["O", "4i", 0.1986, 0, 0.3524], ["O", "8j", 0.1111, 0.2652, 0.7809]], "relaxed_in": "r²SCAN+rVV10", "starting_structure": "a calculated one from the Alexandria database"}, "values": {"magnetic_order": "antiferromagnetic", "kind_of_order_is_decided_in_this_method": false, "net_moment_μB_per_formula_unit": 0.0, "site_moments_μB": {"Rh": [0.42, -0.42], "O2": [0.19, -0.19], "O1": [0.04, -0.04]}, "list_of_orders_from_another_structure_or_filling": [{"order": "the ground state's order (spins opposed in all of the Rh–Rh pairs at 4.68 Å, none at 5.23 Å and all at 5.61 Å)", "energy_meV_per_magnetic_atom": -0.4}, {"order": "spins opposed in all of the Rh–Rh pairs at 4.68 Å, none at 5.23 Å and none at 5.61 Å", "energy_meV_per_magnetic_atom": -0.1}, {"order": "parallel spins", "energy_meV_per_magnetic_atom": 0}, {"order": "spins opposed in all of the Rh–Rh pairs at 4.68 Å, all at 5.23 Å and all at 5.61 Å", "energy_meV_per_magnetic_atom": 0.0}]}, "ground_state": {"method": "r²SCAN+rVV10", "program": "dft", "energy_above_hull_meV_per_atom": 88}, "notes_on_the_results": {"notes": ["By their coarse meshes of k-points, the list's energies can be several meV off.", "The runs in the list of orders had another structure, spin state or filling of the orbitals than the ground state, so their energies don't measure the coupling of its spins.", "The lowest orders that were compared lie within 1 meV per magnetic atom of each other, so in this method the crystal would order only below about 10 K, if at all, unless other pairs of spins couple more strongly.", "The crystal's relaxation began in space group P-3m1 with 12 atoms in the primitive cell, and didn't keep that symmetry.", "The magnetic order is undecided, since the lowest states are too close to rank with confidence. One of them has a net moment of 2.0 μB per formula unit, and the values are for another. Spins are opposed in all of the Rh–Rh pairs at 4.68 Å and in none at 5.23 Å. The spins form (001) layers 3.6 to 3.9 Å apart, two up and two down.", "This is the lowest state found from 17 collinear starts. The list's distances and energies, per Rh, are from rougher runs with fewer k-points, on one structure close to the final one. With the two compared states relaxed and with the full k-points, this state lies 0.4 meV per Rh below parallel spins. In the rougher runs, an opposed order at 0.0 meV per Rh has a gap in r²SCAN+rVV10 that is 0.11 eV wider than parallel spins'. The list leaves out further states, from +0.4 up.", "The starting structure's symmetry leaves electrons in a partly filled degenerate level, so strains that split it were tried too, and led to this state.", "Parallel spins gain 256 meV per Rh on leaving the crystal's symmetry, under which the electrons share a degenerate level's orbitals equally. That comes from filling some of those orbitals rather than others, together with the distortion, and mostly from the filling if the atoms hardly move. The comparison of the orders allows for it.", "The ground state leaves out spin–orbit coupling, which is strong on Rh, and can change or remove the moments, and with them the order and any gap."]}}